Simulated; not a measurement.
{"formula": "Cs3RbAu4", "space_group": "Pmmm", "property": "relaxed structure and formation energy", "method": {"name": "r²SCAN", "program": "our DFT code", "known_error": "On alloys and other crystals with few anions or none in our tests, it missed measured formation enthalpies by 0.05 eV per atom and volumes by 1.5% on average. Its competing phases and elements may have used any of our builds. Put on one zero, their energies agreed within 0.13 meV per atom in nine of ten, but about one magnetic run in fifty ended in another state."}, "notes": ["A learned potential took the relaxation's first steps, and DFT finished it. No distortion of lower symmetry was looked for, except any that an order of spins or orbitals brings, so the crystal may be unstable against one.", "The values with spin–orbit coupling rest on a further run, with no atom moved. All the others leave it out. In our tests on six compounds, our DFT code and VASP differed by 0.01 eV per atom on average in the coupling's effect on the formation energy.", "The hull is built from a list of measured and predicted phases of these elements, in the same method. Most of those were relaxed by a learned potential and then loosely by DFT, which in a few left the potential's cell as it was.", "In our tests the cohesive energies of 22 transition metals missed by 0.4 eV per atom on average, and a compound carries its elements' errors in proportion.", "A label such as Cs1 counts that element's sites, in the structure's order.", "The formation energy is relative to bcc Cs, bcc Rb and fcc Au.", "Our list of phases has no other structure of this formula, so none was compared.", "In an intermetallic compound, boride, carbide or silicide of a transition metal, the gap in r²SCAN can be too wide as well as too narrow."], "values": {"formation_energy_eV_per_atom": -0.343, "energy_above_hull_meV_per_atom": 14, "cohesive_energy_eV_per_atom": 2.4, "band_gap_eV": 0.99, "gap_is_direct": false, "least_direct_gap_eV": 1.13, "density_g_per_cm3": 6.96, "volume_Å3_per_atom": 37.92, "magnetic_order": "none", "formation_energy_with_spin_orbit_eV_per_atom": -0.281, "band_gap_with_spin_orbit_eV": 0.95, "least_direct_gap_with_spin_orbit_eV": 1.09, "dimensions_of_bonding": 3, "is_polar": false, "nearest_neighbours_Å": {"Rb–Au": 3.58, "Cs–Au": 3.65}, "neighbours": {"Cs1": "8 Au (4 at 3.67 and 4 at 3.75 Å) and 6 Cs (2 at 4.23 and 4 at 4.25 Å)", "Cs2": "8 Au (2 at 3.65, 4 at 3.67 and 2 at 3.68 Å), 2 Rb at 4.22 Å and 4 Cs (2 at 4.23 and 2 at 4.25 Å)", "Rb": "8 Au (4 at 3.58 and 4 at 3.67 Å), 4 Cs at 4.22 Å and 2 Rb at 4.23 Å", "Au1": "8 Cs (4 at 3.67 and 4 at 3.68 Å)", "Au2": "4 Cs at 3.65 Å and 4 Rb at 3.67 Å", "Au3": "2 Rb at 3.58 Å and 6 Cs (4 at 3.67 and 2 at 3.75 Å)"}, "lowest_mixture_of_other_formulas": [{"formula": "CsAu", "space_group": "Cmcm", "share_of_atoms": 0.75, "formation_energy_eV_per_atom": -0.366, "structure_is_from": "Alexandria"}, {"formula": "RbAu", "space_group": "Cmcm", "share_of_atoms": 0.25, "formation_energy_eV_per_atom": -0.326, "structure_is_from": "Alexandria"}], "energy_above_that_mixture_meV_per_atom": 14}, "structure": {"cell": {"a": 4.231, "b": 5.992, "c": 11.965}, "sites": [["Cs", "1a", 0, 0, 0], ["Cs", "2r", 0, 0.5, 0.2518], ["Rb", "1c", 0, 0, 0.5], ["Au", "1f", 0.5, 0.5, 0], ["Au", "1h", 0.5, 0.5, 0.5], ["Au", "2s", 0.5, 0, 0.2583]], "relaxed_in": "r²SCAN", "before_relaxation": {"source": "a calculated one from the Alexandria database", "space_group": "Pmmm", "cell": {"a": 4.314, "b": 6.114, "c": 12.191}, "sites": [["Cs", "1a", 0, 0, 0], ["Cs", "2r", 0, 0.5, 0.2521], ["Rb", "1c", 0, 0, 0.5], ["Au", "1f", 0.5, 0.5, 0], ["Au", "1h", 0.5, 0.5, 0.5], ["Au", "2s", 0.5, 0, 0.2581]]}}, "notes_on_the_results": {"notes": ["The CsAu in the mixture lies 6 meV per atom below a measured form, which is in space group Pm-3m (COD 1517937).", "The RbAu in the mixture lies 24 meV per atom below a measured form, which is in space group Pm-3m (COD 1517938).", "The relaxed crystal is itself among the listed phases, one from Alexandria.", "No moments survive from a start with parallel spins.", "The band gap is indirect, from the zone-boundary point k = (0.5, 0, 0) to the zone-boundary point k = (0, 0.5, 0). The least direct gap lies at the zone-boundary point k = (0.5, 0, 0). Here k is in the reciprocal axes of the conventional cell."]}, "run_times": {"relaxation_and_ground_state": ["The learned potential PET-MAD, first guess at the structure, which DFT may not use (8 atoms): 14 s on 4 vCPUs (Intel Xeon).", "Our DFT code, r²SCAN single point, 3 runs (8 atoms): from 7 s (24 k-points) to 31 s (192 k-points) on 4 vCPUs (Intel Xeon), summing to 57 s.", "Our DFT code, r²SCAN relaxation (8 atoms, 64 k-points, 6 steps): 31 s on 4 vCPUs (Intel Xeon).", "Our DFT code, r²SCAN relaxation (8 atoms, 140 k-points, 4 steps): 28 s on 16 vCPUs (Intel Xeon).", "Our DFT code, r²SCAN single point with band energies, 2 runs (8 atoms, 36 k-points): 7 s (bands at 21 k-points) and 29 s (bands at 74 k-points) on 4 vCPUs.", "Our DFT code, r²SCAN+SOC single point with band energies (8 atoms, 24 k-points, bands at 12 k-points): 14 s on 16 vCPUs (Intel Xeon).", "Together these used 20 vCPU-minutes."]}}